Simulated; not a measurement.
{"material": "amorphous Fe₆₇Co₁₈Nb₈P₇", "nominal_atomic_percent": {"Co": 18.0, "Fe": 67.0, "Nb": 8.0, "P": 7.0}, "how_its_cells_were_made": "The learned potential PET-OMat-S 1.0 cooled 4 melts of about 100 atoms (starting temperature 1700 to 2100 K) at 19 to 180 K/ps, with its pressure corrected to DFT's, to 45% of their starting temperature, and then to 300 K in a few ps. VASP, in r²SCAN at one k-point, with collinear spin from a ferromagnetic start, then relaxed each glass's atoms and volume at 0 K. So fast a quench leaves more disorder than a real glass has, and the composition may really crystallise or unmix.", "cell": "Number 3 of 4. One cell's values scatter about the glass's.", "atoms_in_the_cell": {"Co": 17, "Fe": 65, "Nb": 8, "P": 7}, "structure": {"method": "A learned potential's quench, relaxed in r²SCAN by VASP.", "cubic_cell_side_angstrom": 10.616, "positions_angstrom": {"Co": [[9.21, 2.37, 10.08], [3.4, 1.09, 7.49], [3.87, 1.7, 5.36], [5.97, 5.3, 0.33], [8.0, 1.54, 5.03], [5.35, 10.25, 2.19], [1.7, 5.48, 2.18], [0.87, 2.0, 0.13], [8.94, 8.97, 8.8], [6.96, 2.98, 9.41], [4.77, 2.37, 9.03], [6.96, 7.46, 10.22], [3.56, 10.31, 4.04], [7.27, 5.72, 5.45], [3.7, 6.26, 3.48], [7.33, 9.71, 5.21], [10.19, 6.3, 2.33]], "Fe": [[8.64, 4.83, 3.31], [3.29, 8.4, 2.55], [9.0, 10.2, 0.6], [2.6, 7.1, 9.22], [1.96, 2.89, 6.26], [0.05, 3.95, 9.17], [3.25, 6.57, 0.8], [2.35, 2.87, 8.74], [8.55, 3.72, 5.42], [3.33, 3.86, 4.21], [10.08, 6.67, 8.18], [5.2, 0.02, 8.85], [2.42, 5.49, 5.71], [4.11, 3.67, 6.95], [3.83, 4.49, 1.76], [5.81, 0.63, 4.39], [3.39, 7.97, 5.34], [1.47, 7.35, 6.87], [3.23, 2.54, 0.4], [2.52, 0.17, 1.65], [0.09, 4.38, 6.79], [2.52, 9.4, 8.11], [0.62, 10.24, 10.24], [6.89, 6.74, 7.91], [0.1, 0.41, 2.22], [4.14, 6.15, 7.42], [10.4, 2.06, 5.76], [5.84, 3.17, 5.03], [1.85, 0.04, 5.96], [1.94, 5.12, 8.12], [1.35, 7.05, 3.91], [9.67, 2.34, 3.44], [4.97, 5.55, 5.31], [7.3, 7.18, 3.71], [8.85, 0.22, 6.8], [5.96, 7.72, 5.95], [8.64, 8.0, 6.33], [2.78, 0.57, 9.71], [6.9, 1.01, 0.61], [1.66, 1.48, 4.04], [4.69, 9.99, 6.27], [8.02, 0.71, 8.94], [7.94, 6.23, 1.49], [0.12, 9.44, 7.39], [1.67, 2.93, 2.18], [9.37, 7.87, 0.28], [6.98, 2.25, 2.94], [5.42, 8.72, 3.89], [7.19, 8.81, 1.59], [9.83, 6.24, 5.13], [5.44, 7.12, 1.88], [8.74, 2.81, 7.68], [7.96, 0.01, 3.03], [10.22, 4.11, 1.24], [6.44, 4.3, 7.46], [1.42, 9.51, 3.6], [0.45, 6.16, 10.52], [7.83, 3.67, 1.16], [5.58, 3.05, 0.73], [4.13, 4.57, 9.53], [6.94, 9.38, 7.59], [10.0, 0.02, 4.66], [1.1, 8.28, 1.33], [4.72, 8.39, 8.06], [1.92, 4.42, 0.04]], "Nb": [[8.41, 5.12, 9.71], [0.58, 4.24, 4.18], [4.24, 2.01, 2.79], [4.19, 8.96, 0.06], [9.48, 8.52, 3.11], [0.39, 1.29, 8.15], [6.06, 4.74, 2.98], [6.31, 1.54, 6.97]], "P": [[4.93, 6.75, 9.6], [8.63, 5.3, 7.14], [4.64, 0.83, 0.44], [8.92, 1.65, 1.5], [0.17, 8.5, 5.3], [6.97, 9.6, 10.01], [0.63, 8.21, 9.35]]}}, "density": {"method": "The volume that VASP's r²SCAN gave after the learned potential's quench.", "known_error": "Against 31 measured amorphous metals it was 3% high on average, and its root-mean-square error in a change was 9%.", "g_per_cm3": 7.76}}